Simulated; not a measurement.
{"formula": "Na3Al(BO3)2", "space_group": "P-3m1", "property": "Bader charges", "method": {"name": "r²SCAN, with Bader's analysis of the density", "program": "our DFT code", "known_error": "In our tests on over 100 crystals, our DFT code's and VASP's mean charges of an element differed by 0.01 e in the median, and by about 0.3 e at most, in perchlorates, where our DFT code's match a calculation with all the electrons."}, "notes": ["A Bader charge is not an oxidation state: in a salt it's usually smaller, and in an alloy it also counts how the atoms share the space.", "Our own script averages the atoms' charges, and gives any maximum of the density on a bond between two like atoms of a non-metal or metalloid to those atoms.", "The remaining notes are on the crystal's structure and ground state.", "The gap in r²SCAN is typically 20 to 30% too narrow, by our tests."], "structure": {"cell": {"a": 5.003, "c": 5.838}, "sites": [["Na", "1a", 0, 0, 0], ["Na", "2d", "1/3", "2/3", 0.2597], ["Al", "1b", 0, 0, 0.5], ["B", "2d", "1/3", "2/3", 0.6992], ["O", "6i", 0.175, 0.825, 0.7005]], "relaxed_in": "r²SCAN", "starting_structure": "a calculated one from the Alexandria database"}, "values": {"mean_charges_e": {"Na": 0.88, "Al": 2.62, "B": 2.41, "O": -1.68}, "mean_basin_volumes_Å3": {"Na": 8.5, "Al": 3.2, "B": 1.6, "O": 15.8}}, "ground_state": {"method": "r²SCAN", "program": "our DFT code", "energy_above_hull_meV_per_atom": 52, "magnetic_order": "none"}, "run_times": {"this_property": ["Our DFT code, r²SCAN single point with Bader charges (12 atoms, 448 k-points): 10 s on 4 vCPUs (AMD EPYC)."]}}